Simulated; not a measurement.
{"formula": "SrCu2O2", "space_group": "I4_1/amd", "property": "point defect", "of": {"defect": "Cu on Sr's site"}, "method": {"name": "r²SCAN supercell at one k-point, searched from several starting structures in PBEsol, corrected for its size, and set against HSE06's band edges", "program": "VASP 6.6.1, with our DFT code for the band edges and the permittivity, and pydefect 0.10.1 for the correction", "known_error": "This sort of defect wasn't checked systematically, but donors' levels deeper than 0.1 eV were 0.4 eV from measured ones on average, and anion vacancies' 0.6 eV; formation energies were 0.5 eV off for Schottky and Frenkel pairs, nearly all in halides, and a like calculation of neutral oxygen vacancies was 0.8 eV off."}, "notes": ["Charges from +1 to −3 were calculated, in a supercell of 50 atoms whose images lie 9.8 Å apart. There, at one mean-value k-point, away from Γ, VASP relaxed 15 defect structures with PBEsol, and then, with r²SCAN, the best at each charge that the defect held. A relaxation stops, often at its first step in the second functional, once it is predicted to gain under 4 meV more in the first or 8 meV in the second, and that gain is counted. One that runs out of steps may have up to 50 meV left. The size correction (after Kumagai and Oba) uses a static permittivity of 8.8 to 15.9 by axis.", "The remaining notes are on the crystal's structure and ground state.", "r²SCAN binds monovalent Cu in oxides too weakly against divalent Cu and the metal, by about 0.1 eV for each Cu atom in our test against measurement. So it makes Cu₂O unstable against CuO and Cu, though the real one is stable.", "r²SCAN puts Cu's and Ag's filled d levels too high, so such a compound's gap is typically 0.8 to 1.5 eV too narrow, and can close."], "caution": "Some of these results are doubtful; see the notes after them.", "values": {"host_band_gap_eV": 3.19, "stable_charges": null, "transition_levels": [{"charges": "0/-1", "above_valence_band_eV": null, "below_conduction_band_eV": null}, {"charges": "-1/-3", "above_valence_band_eV": 3.02, "below_conduction_band_eV": 0.17}], "formation_energy_with_fermi_level_at_valence_band_top_eV": {"0": null, "-1": 2.0, "-2": 5.05, "-3": 8.04}, "formation_energy_with_fermi_level_in_mid_gap_eV": 0.41, "growth_for_these_energies": {"favours_the_defect": "most", "chemical_potentials_from_elements_at_0_K_eV": {"Cu": 0.0, "Sr": -4.68}, "in_equilibrium_with": ["the phases into which the crystal would decompose, in its place", "elemental Cu", "solid CuO from the Materials Project"]}, "opposite_growth": {"chemical_potentials_from_elements_at_0_K_eV": {"Cu": 0.0, "Sr": -4.52}, "in_equilibrium_with": ["the phases into which the crystal would decompose, in its place", "elemental Cu", "solid Sr₂CuO₃ from the Materials Project"], "adds_to_formation_energy_eV": 0.16}, "capture_of_a_carrier": {"charge_before": -3, "captures": "hole", "zero_phonon_line_eV": 2.99, "relaxation_energy_eV": 0.6, "mean_phonon_energy_meV": 28, "huang_rhys_factor": 21.3, "classical_barrier_to_nonradiative_capture_eV": 2.36, "emission_peak_if_radiative_eV": 2.38, "emission_width_at_300_K_eV": 0.44}}, "structure": {"origin_choice": 2, "cell": {"a": 5.459, "c": 9.795}, "sites": [["Sr", "4a", 0, 0.75, 0.125], ["Cu", "8d", 0, 0, 0.5], ["O", "8e", 0, 0.25, 0.1251]], "relaxed_in": "r²SCAN", "starting_structure": "a calculated one from the Materials Project"}, "ground_state": {"method": "r²SCAN", "program": "our DFT code", "energy_above_hull_meV_per_atom": 29, "magnetic_order": "none"}, "notes_on_the_results": {"notes": ["Aligned by the mean electrostatic potential, HSE06's valence-band top lies 0.92 eV below r²SCAN's, and its conduction-band bottom 0.12 eV above r²SCAN's, whose gap is 2.15 eV with the supercell's settings. Unless it is said below, a deep level stays put while those edges move, so its depth changes by that edge's shift.", "The level (0/−1) isn't settled: at a charge of 0, its hole might trap itself in so polar a crystal, and no distortion that would trap it was calculated. The level (−1/−3) takes more than one electron at once, but there the charge −2 lies 0.03 eV higher, so near that a negative U isn't shown. It isn't known whether the defect can turn positive.", "At a charge of −1, it has 2 O at 1.96 Å, where Sr had 6 O at 2.45 to 2.73 Å (of which 4 O are now 3.14 to 3.19 Å away). At a charge of −3, it has 5 Cu at 2.52 to 3.47 Å, 2 O at 2.60 to 2.93 Å and 3 Sr at 3.08 to 3.52 Å, where Sr had 6 O at 2.45 to 2.73 Å, 2 Cu at 3.29 Å and 1 Sr at 3.67 Å (of which 4 O are now 3.10 to 3.74 Å away), and lies 0.6 Å off the site, and 2 O atoms have moved 0.7 to 0.8 Å away from the defect's site.", "At a charge of +1 it or the atoms near it can rearrange, but the best such structure that was found seems to miss being stable by 0.57 eV (which isn't settled) where it comes nearest: it has 3 O at 2.02 to 2.14 Å and 1 Cu at 2.44 Å, where Sr had 6 O at 2.45 to 2.73 Å (of which 3 O are now 3.07 to 3.91 Å away), and lies 1.1 Å off the site.", "These energies put the crystal 29 meV per atom above its competing phases of other formulas, which is within the functional's error, so it is taken as level with them, which narrows the chemical potentials' range or fixes them.", "At a charge of −3 the defect can capture a hole from the valence-band top, which frees 2.99 eV. The atoms then move, by 5.5 amu^½ Å in mass-weighted distance, and give 0.60 eV to phonons, so the emission peaks at 2.38 eV. Of that relaxation, 0.19 eV is the correction for the cell's size, mostly for the ions' polarisation beyond it. The motion and its forces are only those within the cell. By the forces that set off that motion, the phonons' mean energy is 28 meV, and so the Huang–Rhys factor is 21. That makes the band 0.31 eV wide at half its height in the cold, and 0.44 eV at 300 K. The two states' parabolas cross 2.4 eV up, which is the classical barrier to capture without light. Any error in HSE06's gap passes into these energies. This capture is at the level (−2/−3), 2.99 eV above the valence-band top and 0.20 eV below the conduction-band bottom. That isn't among the levels above, since the state at a charge of −2 seems to miss being stable by 0.03 eV (which isn't settled) where it comes nearest. In that state, with one unpaired electron, it has 2 O at 2.02 to 2.79 Å, where Sr had 6 O at 2.45 to 2.73 Å (of which 4 O are now 3.21 to 3.78 Å away), and lies 0.9 Å off the site. Stiff modes rule the phonons' mean energy, so the Huang–Rhys factor is a lower bound. In our tests in GaN, this method's emission peaks were 0.15 to 0.9 eV too low.", "Where Cu has a partly filled d or f shell, its levels are less sure, since r²SCAN misplaces such a shell. That near the conduction-band bottom, and at so high a charge, (−1/−3) may not lie in the gap at all, given the error of the correction for the cell's size.", "This method gives each carrier all of its band edge's move from r²SCAN to HSE06, or none of it, though a carrier may really take a part. Carriers in a wide orbital are given all of it, which raises the calculated state by 1.8 eV at a charge of +1, and may be too much. So the energy at a charge of +1 turns on that, and isn't settled. That leaves the list of stable charges and the level (0/−1) unsettled.", "These further numbers aren't settled. By r²SCAN's own states, at +1, 0, −1, −2 and −3, (0/−1) lies 0.22 eV inside the valence band. A carrier in a wide orbital is counted from its band edge there, and moves with it from r²SCAN to HSE06. The energy of so spread a hole depends on the cell. At its one k-point, the perfect crystal's highest filled level lies 0.07 eV below the valence-band top.", "These numbers aren't settled, and are only for information. The charges that came out stable are 0, −1 and −3. With the Fermi level at the valence-band top, the formation energy came out at 2.47 eV at a charge of +1 and 1.90 eV or less at 0. A bound isn't a run's energy, but that of the next charge with a weakly bound carrier added.", "O₂ is taken as no richer than at 1000 K and 1 bar, and all else is at 0 K. With the Fermi level less than 1.19 eV below the conduction-band bottom its energy is below zero, so it would form until it had pushed the Fermi level back.", "The size correction reaches 1.6 eV, so the energy at a charge of −3 is less sure. Places off the site weren't searched at a charge of −1, and so small an ion may lie lower at one. Only the nearest neighbours are listed, so longer bonds may be left out. HSE06 often makes so wide a gap too narrow, by a few tenths of an eV or, in the widest, by over 2 eV, so levels may lie further from one edge or both than is given, and one just inside the true gap may be missed. The edges' error also passes into the formation energies of charged states, and of those with a shallow or localised carrier."]}, "run_times": {"this_property": ["Our DFT code, r²SCAN single point (10 atoms, 75 k-points): 5 s on 4 vCPUs (Intel Xeon Platinum 8488C).", "Our DFT code, HSE06 single point (10 atoms, 75 k-points): 12 s on 16 vCPUs (AMD EPYC).", "Our DFT code, r²SCAN single point with band energies (10 atoms, 147 k-points, bands at 4 k-points): 7 s on 4 vCPUs (AMD EPYC).", "Our DFT code, r²SCAN DFPT Γ-point phonons, permittivity and Born charges with their ground state (10 atoms, 5×5×5 k-mesh, further k-points of its own for the field's response): 24 s on 16 vCPUs (AMD EPYC).", "pydefect, finite-size charge corrections, 27 runs: 2 to 3 s each on 4 vCPUs, summing to 63 s.", "Its runs, timed or not, include those on the perfect crystal, and any on an element, but not those behind its hull of competing phases."]}}